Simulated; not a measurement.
{"formula": "Na3UNp2N6", "space_group": "C2/m", "property": "a calculation that gave no result", "of": {"calculation": "small strains"}, "method": {"name": "small strains, for the crystal as relaxed in r²SCAN", "program": "The DFT code for the ground state"}, "notes": ["The remaining notes are on the crystal's structure and ground state.", "A partly filled 5f shell has several states in r²SCAN, and a calculation can end in one that is up to 0.1 eV per atom above the lowest, with another gap and another ranking of the magnetic orders. In our tests, r²SCAN's volumes for metals with moments on uranium, plutonium or americium ran from 6% too small to 15% too large. In our tests against measurement, r²SCAN bound U₂N₃ too strongly, by 0.12 to 0.15 eV per atom, though it had UN's formation energy right.", "The ground state's moments on neptunium are the spins alone, without the orbital moments that spin–orbit coupling brings. The real moments on neptunium, and their order, may be quite different, and in many such metals they vanish.", "r²SCAN puts the filled 5f levels of neptunium too high and the empty ones too low, so the real gap may be much wider than r²SCAN's.", "r²SCAN can choose the wrong magnetic order, or give one to a crystal that really has none."], "caution": "The crystal's structure or ground state is in some doubt; see the notes after the results.", "structure": {"cell": {"a": 6.124, "b": 10.427, "c": 5.998, "beta": 110.93}, "sites": [["Na", "2a", 0, 0, 0], ["Na", "4g", 0, 0.3347, 0], ["U", "2d", 0, 0.5, 0.5], ["Np", "4h", 0, 0.167, 0.5], ["N", "4i", 0.2351, 0, 0.6812], ["N", "8j", 0.2201, 0.3385, 0.6847]], "relaxed_in": "r²SCAN", "starting_structure": "a calculated one from the Alexandria database"}, "ground_state": {"method": "r²SCAN", "program": "dft", "energy_above_hull_meV_per_atom": 2, "magnetic_order": "ferromagnetic", "kind_of_order_is_decided_in_this_method": false}, "notes_on_the_results": {"notes": ["A strained cell's electrons did not reach self-consistency.", "The remaining notes are on the crystal's structure and ground state.", "The magnetic order is undecided, since the lowest states are too close to rank with confidence."]}, "run_times": {"this_calculation": ["r²SCAN relaxation in a fixed cell for the elastic constants, 4 runs (12 atoms, 1,452 k-points, spin-polarised): from 13 min (6 steps) to 20 min (8 steps) on 16 vCPUs (Intel Xeon), summing to 70 min.", "r²SCAN relaxation in a fixed cell for the elastic constants, with its SCF unconverged, 4 runs (12 atoms, 1,452 k-points, spin-polarised): from 6.9 min to 82 min (1 step) on 16 vCPUs, summing to 2.6 h.", "Together these used 60 vCPU-hours."]}}